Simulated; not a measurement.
{"formula": "Ag2Zn8Ga", "space_group": "C2/m", "property": "optical response and colour of a metal", "method": {"name": "r²SCAN", "program": "dft", "known_error": "In our tests on 21 metals, its reflectance near 633 nm missed the measured one by 4 percentage points in the median, but by 19 to 28 in copper, TiN and AuAl₂, and in an earlier test by 38 in VN."}, "notes": ["The spectrum is that of independent particles, without local fields or spin–orbit coupling. The free electrons' damping isn't calculated, but taken as 0.1 eV. The transitions between bands are smeared by 0.1 eV, and their lifetimes, which would smooth peaks and dips, are left out.", "A reflectance is a flat surface's at normal incidence, and the colour is that of its mirror reflection in daylight. They and ε are means over polarisations. The film is free-standing and has that mean ε, and the sunlight is AM1.5G. The sphere is far smaller than the wavelength, and a value for a range is a mean over photon energy.", "The lowest plasmon is taken as the first energy at which ε₁ rises through zero with an ε₂ under 2, or under 5 if that zero is sharp. The strongest peak of energy loss can lie far higher. Over 8 eV ε₁ often grazes zero, so the plasmon can be many eV wide, and another zero could have counted. Its energy hasn't been tested against measurement."], "values": {"unscreened_plasma_energy_of_free_electrons_eV": 8.59, "least_unscreened_plasma_energy_over_polarisations_eV": 7.22, "polarisation_of_plasmon_and_onset": "in the direction in which the crystal conducts best", "lowest_plasmon_eV": 11.39, "interband_onset_eV": null, "reflectance_percent": {"450 nm": 80, "550 nm": 83, "633 nm": 85, "650 nm": 85}, "permittivity_at_633_nm": {"ε1": -32, "ε2": 18}, "interband_ε2": {"0.5 eV": 125, "0.75 eV": 67, "1 eV": 48, "1.25 eV": 35, "1.5 eV": 27, "2 eV": 17, "3 eV": 9.7, "5 eV": 2.2}, "plasmonic_quality_−ε1/ε2_at_633_nm": 1.7, "colour_CIELAB": {"L*": 93, "a*": 0, "b*": 3, "C*": 3}, "sunlight_absorbed_by_an_opaque_piece_percent": 15, "daylight_through_a_10_nm_film_percent": 17, "width_of_hyperbolic_range_eV": 0.0, "absorption_of_a_small_sphere_in_water_um2_per_um3": {"400 to 700 nm": 7.5, "700 to 1350 nm": 1.4}, "mean_interband_ε2_from_800_to_2500_nm": 53}, "structure": {"cell": {"a": 13.733, "b": 3.87, "c": 6.375, "beta": 101.52}, "sites": [["Ag", "4i", 0.275, 0, 0.3508], ["Zn", "4i", 0.0899, 0, 0.4623], ["Zn", "4i", 0.1799, 0, 0.9168], ["Zn", "4i", 0.3622, 0, 0.8101], ["Zn", "4i", 0.4606, 0, 0.2759], ["Ga", "2a", 0, 0, 0]], "relaxed_in": "r²SCAN", "starting_structure": "a calculated one from the Alexandria database"}, "ground_state": {"method": "r²SCAN", "program": "dft", "energy_above_hull_meV_per_atom": 57, "magnetic_order": "none"}, "notes_on_the_results": {"notes": ["The free electrons' plasma energy is 8.59 eV (9.4 nearly perpendicular to the ab plane, 9.0 along b and 7.2 at 8° from a). The plasmon is given for light polarised in the direction in which the crystal conducts best. With the transitions between bands, the lowest plasmon lies at 11.39 eV, where that polarisation's ε₁ rises through zero and ε₂, with the free electrons' part, is 0.94.", "For light polarised in the direction in which the crystal conducts best, the ε₂ of the transitions between bands is already over 1 at 0.3 eV, the lowest energy that is looked at, so no onset is given. A clear window, in which it stays under 1 just above the plasmon, is looked for only where the plasmon lies under 5 eV.", "At 633 nm, by axis, ε is −36 + 12i at 28° from c, −30 + 14i along b and −28 + 28i at 17° from a. Depending on the polarisation, the reflectance runs from 79 to 90%, a contrast of 12 points by the unrounded values.", "The absorption of a small sphere of it in water has no strong, clear peak between 0.5 and 5 eV, but rises to 137 μm² per μm³ by 5 eV. The sphere's plasmon needs ε₁ near −3.5 and a small ε₂."]}, "run_times": {"this_property": ["r²SCAN single point with independent-particle optics (11 atoms, 392 k-points, 196-point k-mesh for the optics, 127 bands, k·p interpolation between the k-points): 48 s on 16 vCPUs (AMD EPYC)."]}}